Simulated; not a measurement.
{"formula": "NaVO(PO4)", "space_group": "Pnma", "property": "Bader charges", "method": {"name": "r²SCAN+U (U = 1 eV on V), with Bader's analysis of the density", "program": "our DFT code", "known_error": "In our tests on over 100 crystals, our DFT code's and VASP's mean charges of an element differed by 0.01 e in the median, and by about 0.3 e at most, in perchlorates, where our DFT code's match a calculation with all the electrons."}, "notes": ["Sites are numbered by element in the order of the structure's list, and are given only where an element's atoms differ by 0.05 e or more.", "A Bader charge is not an oxidation state: in a salt it's usually smaller, and in an alloy it also counts how the atoms share the space.", "Our own script averages the atoms' charges, and gives any maximum of the density on a bond between two like atoms of a non-metal or metalloid to those atoms.", "The remaining notes are on the crystal's structure and ground state.", "r²SCAN+U can choose the wrong magnetic order, or give one to a crystal that really has none.", "A U can give moments to a compound with one d electron that really has none, as it does the metal SrVO₃, and VO₂, whose ions really pair."], "values": {"mean_charges_e": {"Na": 0.88, "V": 2.23, "P": 3.89, "O": -1.4}, "charges_of_unlike_sites_e": {"O1": -1.46, "O2": -1.53, "O3": -1.03, "O4": -1.5}, "mean_basin_volumes_Å3": {"Na": 7.5, "V": 7.2, "P": 2.8, "O": 14.7}}, "structure": {"cell": {"a": 7.404, "b": 6.387, "c": 7.692}, "sites": [["Na", "4a", 0, 0, 0], ["V", "4c", 0.1726, 0.25, 0.2871], ["P", "4c", 0.3773, 0.25, 0.8933], ["O", "4c", 0.057, 0.25, 0.5081], ["O", "4c", 0.2168, 0.25, 0.022], ["O", "4c", 0.3925, 0.25, 0.3233], ["O", "8d", 0.1343, 0.5576, 0.2726]], "relaxed_in": "r²SCAN+U (U = 1 eV on V)", "starting_structure": "a calculated one from the Materials Project"}, "ground_state": {"method": "r²SCAN+U", "program": "our DFT code", "energy_above_hull_meV_per_atom": 32, "magnetic_order": "antiferromagnetic"}, "notes_on_the_results": {"notes": ["The remaining notes are on the crystal's structure and ground state.", "The crystal lies 32 meV per atom above another structure of this formula, a measured one (COD 8104522) in space group P2_1/c."]}, "run_times": {"this_property": ["Our DFT code, r²SCAN+U single point with Bader charges (32 atoms, 120 k-points, spin-polarised): 93 s on 16 vCPUs (AMD EPYC)."]}}